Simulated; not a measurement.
{"formula": "Y2Si2O7", "space_group": "P2_1/m", "property": "dielectric response", "method": {"name": "r²SCAN perturbation theory, at 0 K", "program": "dft", "known_error": "In our tests against measurements, in r²SCAN, electronic permittivities of main-group and closed-shell compounds were typically 4% too high (65 crystals), and static ones under 20 were 4% off (85, mostly measured at room temperature)."}, "notes": ["The indices and the reflectance, at normal incidence, hold well below the gap and above the vibrations, and the polarisability is by Clausius and Mossotti's relation. A single permittivity is a mean over directions, and the single index and the reflectance follow from the mean electronic permittivity. The principal indices are listed lowest first, and the birefringence is their spread.", "Tensors have x along a and y in the plane of a and b, and a Born tensor is that of the atom at its site's listed position, with a row for each direction of the field. An element's sites are numbered in the structure's order.", "The listed frequencies are harmonic, at Γ and transverse, with each degenerate set given once. Stability away from Γ wasn't calculated.", "The remaining notes are on the crystal's structure and ground state.", "The gap in r²SCAN is typically 20 to 30% too narrow, by our tests."], "caution": "The crystal's structure or ground state is in some doubt; see the notes after the results.", "values": {"static_permittivity": 12.3, "electronic_permittivity": 3.08, "ionic_permittivity": 9.27, "refractive_index": 1.76, "principal_refractive_indices": [1.744, 1.76, 1.763], "birefringence": 0.019, "reflectance_below_the_gap": 0.075, "electronic_polarisability_Å3_per_formula_unit": 14.1, "static_permittivity_tensor": [[11.3, 0, 1.3], [0, 13.0, 0], [1.3, 0, 12.7]], "electronic_permittivity_tensor": [[3.06, 0, 0.03], [0, 3.1, 0], [0.03, 0, 3.1]], "born_charges_e": [{"site": "Y1", "mean": 3.89, "tensor": [[3.62, -0.36, 0.31], [-0.01, 3.61, 0.09], [0.31, 0.32, 4.43]]}, {"site": "Y2", "mean": 3.83, "tensor": [[3.63, -0.17, 0.11], [0.13, 4.15, -0.17], [0.11, -0.11, 3.7]]}, {"site": "Si1", "mean": 3.15, "tensor": [[3.45, 0, -0.07], [0, 3.21, 0], [-0.09, 0, 2.8]]}, {"site": "Si2", "mean": 3.17, "tensor": [[3.34, 0, -0.31], [0, 3.15, 0], [-0.33, 0, 3.0]]}, {"site": "O1", "mean": -2.05, "tensor": [[-2.55, 0, 0.44], [0, -2.41, 0], [0.34, 0, -1.18]]}, {"site": "O2", "mean": -2.0, "tensor": [[-1.73, 0, -0.52], [0, -1.64, 0], [-0.49, 0, -2.64]]}, {"site": "O3", "mean": -2.01, "tensor": [[-2.24, 0, 0.59], [0, -2.28, 0], [0.69, 0, -1.5]]}, {"site": "O4", "mean": -1.99, "tensor": [[-1.73, 0.29, 0], [0.42, -1.98, -0.43], [0.05, -0.42, -2.27]]}, {"site": "O5", "mean": -1.99, "tensor": [[-2.03, -0.53, -0.27], [-0.65, -1.91, 0.02], [-0.33, -0.08, -2.03]]}], "infrared_active_frequencies_cm-1": [55, 87, 103, 116, 120, 143, 147, 157, 158, 187, 192, 197, 229, 236, 253, 255, 256, 266, 332, 361, 370, 381, 422, 423, 486, 499, 526, 545, 649, 861, 909, 954, 965, 967, 991, 1081], "permittivity_that_each_adds": [0.76, 0.15, 0.07, 0.47, 0.1, 0.0, 1.19, 0.28, 1.08, 0.41, 0.58, 0.21, 1.17, 0.06, 0.13, 0.26, 0.59, 0.04, 0.09, 0.08, 0.07, 0.0, 0.14, 0.22, 0.27, 0.06, 0.05, 0.12, 0.01, 0.1, 0.02, 0.19, 0.17, 0.07, 0.01, 0.04], "other_optical_frequencies_cm-1": [169, 171, 179, 196, 204, 209, 254, 262, 326, 362, 363, 418, 428, 435, 468, 492, 501, 542, 616, 658, 859, 927, 967, 972, 980, 1063, 1082], "highest_polar_longitudinal_frequency_cm-1": 1114}, "measured": ["Measured on Y2Si2O7 (phase not stated): refractive index 1.744 (at 589 nm, greatest principal value).", "Measured on Y2Si2O7 (phase not stated): refractive index 1.738 (at 589 nm, middle principal value).", "Measured on Y2Si2O7 (phase not stated): refractive index 1.731 (at 589 nm, least principal value)."], "structure": {"cell": {"a": 5.061, "b": 8.052, "c": 7.369, "beta": 106.94}, "sites": [["Y", "2a", 0, 0, 0], ["Y", "2d", 0.5, 0, 0.5], ["Si", "2e", 0.0246, 0.25, 0.6057], ["Si", "2e", 0.6011, 0.25, 0.1829], ["O", "2e", 0.3154, 0.25, 0.5568], ["O", "2e", 0.758, 0.25, 0.414], ["O", "2e", 0.819, 0.25, 0.0611], ["O", "4f", 0.0361, 0.58, 0.2982], ["O", "4f", 0.4223, 0.0822, 0.1703]], "relaxed_in": "r²SCAN", "starting_structure": "a calculated one from the Materials Project"}, "ground_state": {"method": "r²SCAN", "program": "dft", "energy_above_hull_meV_per_atom": 33, "magnetic_order": "none"}, "notes_on_the_results": {"notes": ["Of the 9.27 that the ions add to the mean permittivity, 1.19 comes from the vibration at 147 cm⁻¹ (kinetic energy 73% Y and 18% O), 1.17 from that at 229 cm⁻¹ (52% Y and 41% O) and 1.08 from that at 158 cm⁻¹ (48% O, 39% Y and 13% Si). The lowest vibration that adds 0.1 or more is at 55 cm⁻¹ (54% O and 46% Y), and adds 0.76. The polar vibrations' mean frequency, weighted by what each adds and taken over inverse squares, is 134 cm⁻¹.", "The lowest optical vibration's kinetic energy is 54% O and 46% Y, and the highest one's 86% O and 14% Si.", "The structure's symmetry forbids piezoelectricity.", "The remaining notes are on the crystal's structure and ground state.", "The crystal lies 33 meV per atom above another structure of this formula, a measured one (COD 2013549) in space group C2/m."]}, "run_times": {"this_property": ["r²SCAN DFPT Γ-point phonons, permittivity and Born charges with their ground state (22 atoms, 36 k-points, further k-points of its own for the field's response): 39 s on 16 vCPUs (AMD EPYC)."]}}